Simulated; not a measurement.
{"material": "ZrSi on O-terminated diamond(110)", "family": "contacts to diamond", "design": {"semiconductor": "diamond", "face": "(110)", "contact": "ZrSi", "termination": "O"}, "name": "ZrSi on O-terminated diamond(110)", "semiconductor": "diamond", "semiconductor_face": "(110)", "contact": "ZrSi", "contact_structure": "FeB type", "contact_space_group": "Pnma", "spin": "none, so any magnetic order is left out", "terminating_element": "O", "segregated_element": null, "method": "Periodic cells of alternating semiconductor and contact, each with two interfaces and its own orientation of the contact, which takes the strain. The learned potential PET-MAD chose each cell's endings and arrangement. Our DFT code then relaxed all but the semiconductor's middle in r²SCAN (PAW, 480 eV). A barrier joins r²SCAN's Fermi level to the bulk's HSE06 band edges through the electrostatic potential in that middle, with spin–orbit coupling in the valence edge. It and the interface energy are means of the cell's two interfaces. The interface energy is against the bulk semiconductor and the strained contact, whose strain energy is the learned potential's, at the chemical potentials given, which are in the middle of any range that is left free, and against the pure element for any added atoms. That with no reservoir has each cell at the potentials that favour it least, of those that the two crystals allow. A relaxation has settled once its forces are under 0.12 eV/Å and the next step promises under 0.03 eV, or once they are under 0.35 eV/Å and two steps have gained under 0.03 eV.", "check_against_measurements": {"summary": "This method failed its comparison with measurements on such contacts. Against published hole barriers of 38 contacts on bare or terminated diamond, it was 0.62 eV off (root mean square), and 0.31 eV too high on average. The difference between two contacts or terminations was 0.66 eV off, which ties with the 0.67 eV of predicting none. Compounds and interface energies are unchecked. That comparison came before terminated faces were made to keep their order, and a rerun of most of those cases was no better. The calculated gap is 5.30 eV, against a measured 5.47 (as quoted by Baumann and Nemanich, Journal of Applied Physics 83, 2072, 1998). So these values are this method's, and aren't known to be a real contact's.", "properties": {}}, "notes": ["with one cell, the barrier is that of the arrangement found, and another search could give a different one", "the interface energy includes the added atoms' binding, against their own gas or crystal, so it can be negative", "every interface is clean and at 0 K; the search lets the outer 3 to 4 Å of each crystal mix, which for a reactive metal can take up most or all of the contact, as that may be only 11 Å thick", "the search is short and can miss the lowest arrangement, and the barriers have no image lowering or band bending", "the k-mesh is shifted to leave out the zone's centre, so states at a band's very edge aren't sampled; a negative barrier means that the Fermi level lies in the band, and its size is rough", "VASP supplied the band edges' small steps from the k-mesh to the true extrema, and the spin–orbit shift", "each face has one terminating atom for each of its outer atoms, and the search favoured arrangements that keep that layer on it under the contact"], "electron_barrier_eV": 2.4, "hole_barrier_eV": 2.9, "hse06_band_gap_eV": 5.3, "interface_energy_J_per_m2": -2.47, "interface_energy_with_no_reservoir_J_per_m2": -2.47, "values_are": "means over the cells", "cells_without_a_result": 0, "barrier_standard_error_eV": 0.52, "barrier_standard_error_is": "from the 0.52 eV by which such a contact's cells usually scatter", "chemical_potentials_against_the_elements_eV": {"C": 0.0, "Zr": -0.99, "Si": -0.99}, "cells": [{"contact_face": "(100)", "contact_strains_percent": [-5.3, -6.1], "area_angstrom2": 35.9, "formula": "C128O16Si20Zr20", "electron_barrier_eV": 2.4, "hole_barrier_eV": 2.9, "interface_energy_J_per_m2": -2.47, "k_mesh": [6, 6, 1], "largest_force_eV_per_angstrom": 0.287, "relaxation_settled": true, "thickest_mixed_layer_angstrom": 0.0, "contact_atoms": 40, "contact_atoms_over_3.6_angstrom_from_the_semiconductors": 32, "structure_from_the_learned_potential": {"lattice_angstrom": [[5.035, 3.561, 0.0], [-5.035, 3.561, 0.0], [3.773, 0.012, 40.745]], "species": ["Si", "Si", "Zr", "Zr", "Zr", "Zr", "Si", "Si", "O", "O", "O", "O", "O", "O", "O", "O", "C", "C", "C", "C", "C", "C", "C", "C", "C", "C", "C", "C", "C", "C", "C", "C", "C", "C", "C", "C", "C", "C", "C", "C", "C", "C", "C", "C", "C", "C", "C", "C", "C", "C", "C", "C", "C", "C", "C", "C", "C", "C", "C", "C", "C", "C", "C", "C", "C", "C", "C", "C", "C", "C", "C", "C", "C", "C", "C", "C", "C", "C", "C", "C", "C", "C", "C", "C", "C", "C", "C", "C", "C", "C", "C", "C", "C", "C", "C", "C", "C", "C", "C", "C", "C", "C", "C", "C", "C", "C", "C", "C", "C", "C", "C", "C", "C", "C", "C", "C", "C", "C", "C", "C", "C", "C", "C", "C", "C", "C", "C", "C", "C", "C", "C", "C", "C", "C", "C", "C", "C", "C", "C", "C", "C", "C", "C", "C", "O", "O", "O", "O", "O", "O", "O", "O", "Si", "Si", "Zr", "Zr", "Zr", "Zr", "Si", "Si", "Si", "Si", "Zr", "Zr", "Zr", "Zr", "Si", "Si", "Si", "Si", "Zr", "Zr", "Zr", "Zr", "Si", "Si", "Si", "Si", "Zr", "Zr", "Zr", "Zr", "Si", "Si"], "cartesian_positions_angstrom": [[-1.14, 5.232, -14.455], [-1.14, 1.671, -14.455], [1.283, 5.238, -13.564], [1.283, 1.678, -13.565], [3.781, 3.432, -12.202], [-1.254, 3.431, -12.202], [1.255, 3.508, -11.483], [-3.779, 3.509, -11.484], [-1.254, 1.669, -11.026], [-1.261, 5.23, -11.029], [1.256, 5.25, -10.993], [1.262, 1.688, -10.995], [-0.011, 3.525, -10.395], [-2.51, 3.526, -10.399], [-0.008, 7.085, -10.397], [2.525, 3.52, -10.398], [-1.263, 1.841, -9.523], [-1.258, 5.394, -9.526], [1.257, 5.411, -9.452], [1.258, 1.85, -9.453], [-2.512, 2.67, -9.351], [-0.012, 6.228, -9.348], [-0.013, 2.666, -9.35], [2.527, 2.664, -9.348], [3.777, 4.433, -8.227], [-1.262, 4.434, -8.228], [-3.779, 4.428, -8.209], [1.257, 4.425, -8.211], [-0.003, -0.002, -8.143], [-2.514, 3.559, -8.145], [2.524, 3.56, -8.146], [-0.006, 3.56, -8.148], [-1.255, 5.345, -6.94], [1.259, 1.787, -6.932], [-1.263, 1.784, -6.941], [1.257, 5.343, -6.935], [-0.0, 6.234, -6.905], [-2.522, 2.671, -6.907], [2.52, 2.671, -6.909], [-0.006, 2.67, -6.913], [-1.258, 4.443, -5.673], [1.258, 4.449, -5.67], [-3.777, 4.446, -5.668], [3.771, 4.448, -5.673], [-5.039, 3.561, -5.656], [-2.518, 3.555, -5.656], [2.514, 3.557, -5.66], [0.004, 3.554, -5.662], [1.257, 5.344, -4.41], [-1.26, 5.34, -4.408], [-1.258, 1.782, -4.409], [1.259, 1.784, -4.409], [-2.518, 2.669, -4.399], [-0.003, 6.231, -4.402], [2.518, 2.671, -4.405], [-0.0, 2.671, -4.403], [-2.518, 3.561, -3.147], [1.259, 4.451, -3.147], [0.0, 0.0, -3.147], [-1.259, 4.451, -3.147], [0.0, 3.561, -3.147], [-1.259, 0.89, -3.147], [2.518, 3.561, -3.147], [1.259, 0.89, -3.147], [-1.259, 5.341, -1.888], [-2.518, 2.67, -1.888], [1.259, 1.78, -1.888], [0.0, 6.231, -1.888], [1.259, 5.341, -1.888], [0.0, 2.67, -1.888], [-1.259, 1.78, -1.888], [2.518, 2.67, -1.888], [0.0, 0.0, -0.629], [-1.259, 4.451, -0.629], [2.518, 3.561, -0.629], [1.259, 0.89, -0.629], [-2.518, 3.561, -0.629], [1.259, 4.451, -0.629], [0.0, 3.561, -0.629], [-1.259, 0.89, -0.629], [1.259, 1.78, 0.629], [0.0, 6.231, 0.629], [-1.259, 1.78, 0.629], [2.518, 2.67, 0.629], [-1.259, 5.341, 0.629], [-2.518, 2.67, 0.629], [1.259, 5.341, 0.629], [0.0, 2.67, 0.629], [2.518, 3.561, 1.888], [1.259, 0.89, 1.888], [0.0, 3.561, 1.888], [-1.259, 0.89, 1.888], [0.0, 0.0, 1.888], [-1.259, 4.451, 1.888], [-2.518, 3.561, 1.888], [1.259, 4.451, 1.888], [-1.259, 1.78, 3.147], [2.518, 2.67, 3.147], [1.259, 5.341, 3.147], [0.0, 2.67, 3.147], [1.259, 1.78, 3.147], [0.0, 6.231, 3.147], [-1.259, 5.341, 3.147], [-2.518, 2.67, 3.147], [1.254, 4.451, 4.403], [3.777, 4.448, 4.4], [1.258, 0.891, 4.404], [-1.26, 4.453, 4.404], [-2.518, 3.566, 4.408], [-0.004, 3.564, 4.41], [2.514, 3.565, 4.401], [0.002, 0.001, 4.407], [1.261, 5.342, 5.656], [-1.256, 1.78, 5.653], [-1.257, 5.341, 5.658], [1.255, 1.78, 5.658], [-0.002, 2.67, 5.672], [2.516, 2.668, 5.662], [-2.515, 2.669, 5.667], [0.002, 6.23, 5.671], [1.263, 4.451, 6.905], [-1.256, 0.896, 6.904], [1.258, 0.893, 6.907], [-1.255, 4.45, 6.906], [0.006, 3.566, 6.938], [2.524, 3.562, 6.934], [-2.518, 3.568, 6.93], [5.036, 3.566, 6.94], [-1.254, 5.343, 8.143], [1.256, 5.341, 8.141], [1.252, 1.784, 8.143], [-1.252, 1.784, 8.138], [-2.517, 2.649, 8.206], [2.517, 2.65, 8.212], [0.002, 6.214, 8.223], [-0.002, 2.656, 8.222], [-1.251, 4.451, 9.346], [-1.25, 0.889, 9.344], [1.253, 0.886, 9.347], [1.25, 4.448, 9.344], [-2.512, 3.632, 9.448], [2.516, 3.632, 9.451], [-0.004, 3.629, 9.508], [0.002, 0.06, 9.515], [-1.256, 1.75, 10.397], [1.253, 1.744, 10.398], [-1.258, 5.302, 10.397], [1.25, 5.3, 10.398], [-2.517, 3.472, 10.992], [2.521, 3.471, 10.994], [0.0, 3.454, 11.022], [-0.001, 7.015, 11.029], [2.514, 5.294, 11.496], [-2.521, 5.293, 11.496], [0.0, 1.658, 12.194], [-0.0, 5.217, 12.194], [-2.501, 3.465, 13.574], [2.535, 3.465, 13.574], [0.111, 7.021, 14.455], [0.111, 3.46, 14.456], [-1.274, 1.682, 15.118], [-1.274, 5.242, 15.118], [1.324, 5.242, 16.181], [1.324, 1.681, 16.181], [3.838, 3.463, 17.155], [-1.197, 3.463, 17.156], [1.221, 3.462, 18.236], [-3.814, 3.462, 18.236], [-2.384, 1.682, 18.806], [-2.384, 5.243, 18.806], [0.039, 5.242, 19.882], [0.039, 1.681, 19.882], [2.556, 3.463, 20.87], [-2.48, 3.463, 20.87], [0.133, 3.464, 21.945], [-4.902, 3.464, 21.945], [-1.295, 1.684, 22.514], [-1.295, 5.244, 22.514], [1.322, 5.245, 23.594], [1.322, 1.684, 23.594], [3.842, 3.464, 24.57], [-1.194, 3.464, 24.57], [1.245, 3.465, 25.634], [-3.79, 3.466, 25.634]]}, "structure_relaxed_in_r2scan": {"lattice_angstrom": [[5.035, 3.561, 0.0], [-5.035, 3.561, 0.0], [3.781, 0.002, 40.762]], "species": ["Si", "Si", "Zr", "Zr", "Zr", "Zr", "Si", "Si", "O", "O", "O", "O", "O", "O", "O", "O", "C", "C", "C", "C", "C", "C", "C", "C", "C", "C", "C", "C", "C", "C", "C", "C", "C", "C", "C", "C", "C", "C", "C", "C", "C", "C", "C", "C", "C", "C", "C", "C", "C", "C", "C", "C", "C", "C", "C", "C", "C", "C", "C", "C", "C", "C", "C", "C", "C", "C", "C", "C", "C", "C", "C", "C", "C", "C", "C", "C", "C", "C", "C", "C", "C", "C", "C", "C", "C", "C", "C", "C", "C", "C", "C", "C", "C", "C", "C", "C", "C", "C", "C", "C", "C", "C", "C", "C", "C", "C", "C", "C", "C", "C", "C", "C", "C", "C", "C", "C", "C", "C", "C", "C", "C", "C", "C", "C", "C", "C", "C", "C", "C", "C", "C", "C", "C", "C", "C", "C", "C", "C", "C", "C", "C", "C", "C", "C", "O", "O", "O", "O", "O", "O", "O", "O", "Si", "Si", "Zr", "Zr", "Zr", "Zr", "Si", "Si", "Si", "Si", "Zr", "Zr", "Zr", "Zr", "Si", "Si", "Si", "Si", "Zr", "Zr", "Zr", "Zr", "Si", "Si", "Si", "Si", "Zr", "Zr", "Zr", "Zr", "Si", "Si"], "cartesian_positions_angstrom": [[-1.16, 5.152, -14.45], [-1.16, 1.591, -14.451], [1.29, 5.131, -13.661], [1.29, 1.57, -13.661], [3.781, 3.346, -12.26], [-1.254, 3.346, -12.261], [1.256, 3.593, -11.46], [-3.78, 3.592, -11.46], [-1.265, 1.668, -10.968], [-1.266, 5.228, -10.969], [1.254, 5.276, -10.968], [1.252, 1.715, -10.967], [-0.012, 3.521, -10.391], [-2.514, 3.526, -10.392], [-0.012, 7.086, -10.39], [2.522, 3.526, -10.391], [-1.266, 1.832, -9.523], [-1.266, 5.399, -9.524], [1.257, 5.415, -9.444], [1.254, 1.853, -9.442], [-2.515, 2.669, -9.346], [-0.01, 6.227, -9.347], [-0.013, 2.664, -9.346], [2.517, 2.669, -9.346], [3.774, 4.432, -8.223], [-1.261, 4.432, -8.226], [-3.781, 4.429, -8.211], [1.255, 4.43, -8.213], [-0.01, -0.002, -8.144], [-2.515, 3.561, -8.144], [2.519, 3.561, -8.143], [-0.009, 3.558, -8.144], [-1.26, 5.345, -6.942], [1.254, 1.786, -6.932], [-1.263, 1.782, -6.938], [1.258, 5.348, -6.934], [-0.004, 6.234, -6.907], [-2.516, 2.674, -6.907], [2.517, 2.669, -6.909], [-0.007, 2.672, -6.908], [-1.261, 4.449, -5.672], [1.259, 4.445, -5.67], [-3.779, 4.445, -5.668], [3.772, 4.445, -5.668], [-5.04, 3.558, -5.656], [-2.518, 3.559, -5.657], [2.517, 3.552, -5.658], [-0.004, 3.56, -5.661], [1.26, 5.339, -4.408], [-1.258, 5.343, -4.408], [-1.259, 1.783, -4.408], [1.254, 1.781, -4.408], [-2.519, 2.672, -4.404], [0.003, 6.231, -4.403], [2.515, 2.668, -4.401], [-0.001, 2.675, -4.406], [-2.518, 3.561, -3.147], [1.259, 4.451, -3.147], [0.0, 0.0, -3.147], [-1.259, 4.451, -3.147], [0.0, 3.561, -3.147], [-1.259, 0.89, -3.147], [2.518, 3.561, -3.147], [1.259, 0.89, -3.147], [-1.259, 5.341, -1.888], [-2.518, 2.67, -1.888], [1.259, 1.78, -1.888], [0.0, 6.231, -1.888], [1.259, 5.341, -1.888], [0.0, 2.67, -1.888], [-1.259, 1.78, -1.888], [2.518, 2.67, -1.888], [0.0, 0.0, -0.629], [-1.259, 4.451, -0.629], [2.518, 3.561, -0.629], [1.259, 0.89, -0.629], [-2.518, 3.561, -0.629], [1.259, 4.451, -0.629], [0.0, 3.561, -0.629], [-1.259, 0.89, -0.629], [1.259, 1.78, 0.629], [0.0, 6.231, 0.629], [-1.259, 1.78, 0.629], [2.518, 2.67, 0.629], [-1.259, 5.341, 0.629], [-2.518, 2.67, 0.629], [1.259, 5.341, 0.629], [0.0, 2.67, 0.629], [2.518, 3.561, 1.888], [1.259, 0.89, 1.888], [0.0, 3.561, 1.888], [-1.259, 0.89, 1.888], [0.0, 0.0, 1.888], [-1.259, 4.451, 1.888], [-2.518, 3.561, 1.888], [1.259, 4.451, 1.888], [-1.259, 1.78, 3.147], [2.518, 2.67, 3.147], [1.259, 5.341, 3.147], [0.0, 2.67, 3.147], [1.259, 1.78, 3.147], [0.0, 6.231, 3.147], [-1.259, 5.341, 3.147], [-2.518, 2.67, 3.147], [1.257, 4.453, 4.406], [3.781, 4.446, 4.402], [1.259, 0.889, 4.403], [-1.26, 4.448, 4.403], [-2.518, 3.559, 4.407], [0.0, 3.559, 4.408], [2.517, 3.564, 4.403], [0.003, -0.006, 4.412], [1.263, 5.337, 5.662], [-1.255, 1.777, 5.652], [-1.257, 5.336, 5.655], [1.261, 1.778, 5.656], [0.003, 2.667, 5.673], [2.521, 2.666, 5.661], [-2.514, 2.666, 5.669], [0.003, 6.223, 5.677], [1.26, 4.447, 6.909], [-1.253, 0.889, 6.9], [1.26, 0.893, 6.906], [-1.251, 4.452, 6.906], [0.002, 3.56, 6.947], [2.522, 3.563, 6.927], [-2.514, 3.569, 6.932], [5.041, 3.564, 6.944], [-1.253, 5.34, 8.141], [1.256, 5.338, 8.141], [1.254, 1.778, 8.142], [-1.254, 1.776, 8.137], [-2.516, 2.65, 8.212], [2.518, 2.65, 8.211], [0.002, 6.209, 8.226], [-0.0, 2.646, 8.23], [-1.256, 4.446, 9.344], [-1.255, 0.886, 9.342], [1.25, 0.883, 9.343], [1.253, 4.442, 9.342], [-2.52, 3.632, 9.445], [2.518, 3.631, 9.446], [-0.003, 3.617, 9.523], [-0.004, 0.054, 9.525], [-1.252, 1.739, 10.389], [1.252, 1.739, 10.389], [-1.253, 5.298, 10.392], [1.254, 5.294, 10.39], [-2.52, 3.488, 10.969], [2.518, 3.488, 10.97], [-0.004, 3.441, 10.967], [-0.006, 7.0, 10.969], [2.52, 5.364, 11.461], [-2.517, 5.364, 11.461], [0.008, 1.568, 12.256], [0.009, 5.127, 12.257], [-2.482, 3.36, 13.659], [2.554, 3.36, 13.659], [0.102, 6.935, 14.448], [0.102, 3.374, 14.449], [-1.261, 1.593, 15.185], [-1.26, 5.153, 15.185], [1.331, 5.154, 16.161], [1.331, 1.593, 16.161], [3.847, 3.363, 17.238], [-1.188, 3.363, 17.238], [1.237, 3.37, 18.211], [-3.799, 3.37, 18.211], [-2.392, 1.584, 18.86], [-2.392, 5.145, 18.86], [0.041, 5.15, 19.842], [0.041, 1.589, 19.842], [2.559, 3.37, 20.919], [-2.476, 3.37, 20.919], [0.126, 3.363, 21.9], [-4.91, 3.363, 21.9], [-1.281, 1.589, 22.549], [-1.281, 5.149, 22.549], [1.33, 5.141, 23.522], [1.33, 1.58, 23.522], [3.849, 3.372, 24.599], [-1.186, 3.372, 24.599], [1.259, 3.37, 25.574], [-3.777, 3.37, 25.574]]}}], "run_times": ["structure search with the learned potential PET-MAD, 4 runs (152 to 258 atoms): 1,191 to 1,741 s each on 16 vCPUs (AMD EPYC).", "r²SCAN relaxation in our DFT code (184 atoms): 218 s on 16 vCPUs (AMD EPYC).", "r²SCAN single point in our DFT code (184 atoms): 988 s on 16 vCPUs (Intel Xeon)."]}